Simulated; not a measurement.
{"formula": "ScPt", "space_group": "Pm-3m", "property": "surface energy and work function", "of": {"face": "(1 0 0)", "terminations": ["Sc, with Pt at 1.64 Å beneath it as cut", "Pt, with Sc at 1.64 Å beneath it as cut"]}, "method": {"name": "r²SCAN on a slab", "program": "dft", "known_error": "In our r²SCAN tests, work functions were 0.2 eV too low on average and up to 0.7 (37 faces of 16 crystals), and five elements' mean surface energies within 21% of measurement; compounds' are untested."}, "notes": ["The surface stress is rough: in our test on one face of a metal, it went from 0.8 to 1.9 N/m with the mesh and the thickness.", "The cut breaks 37.1 Sc–Pt (2.84 Å), 9.3 Pt–Pt (3.28 Å) and 9.3 Sc–Sc (3.28 Å) bonds per nm², for the two new faces together.", "The slab's two sides differ, so its energy and stress are their means, and any pair of numbers is in the order of the terminations.", "The slab is bare and stoichiometric. A learned potential (PET-OMat) chose its cut and starting positions, from which r²SCAN relaxed it, with its middle held. A reconstruction may have been missed, and no other thickness was tried.", "The values leave out spin–orbit coupling.", "The remaining notes are on the crystal's structure and ground state.", "A real form can lie above another if it is made at high pressure or temperature. DFT can also misrank two forms, as r²SCAN puts rutile above anatase, and hcp Co above bcc."], "caution": "Some of these results are doubtful; see the notes after them.", "structure": {"cell": {"a": 3.285}, "sites": [["Sc", "1a", 0, 0, 0], ["Pt", "1b", 0.5, 0.5, 0.5]], "relaxed_in": "r²SCAN", "starting_structure": "a measured one from the Crystallography Open Database", "slab": {"atoms": 10, "thickness_A": 16.4, "surface_cell": {"a": 3.28, "b": 3.28, "gamma": 90.0}}}, "values": {"mean_surface_energy_J_per_m2": 1.93, "work_function_eV": [3.75, 4.89], "mean_tensile_surface_stress_averaged_over_directions_N_per_m": 0.5, "outer_atoms_move_out_from_slab_middle_A": [{"Sc": -0.1}, {"Pt": -0.26}]}, "ground_state": {"method": "r²SCAN", "program": "dft", "energy_above_hull_meV_per_atom": 15, "magnetic_order": "none"}, "notes_on_the_results": {"notes": ["The final run, on a finer mesh than the relaxation's, leaves forces of up to 0.09 eV/Å, so the moves are rough.", "Another cut of this face gives 1.66 J/m².", "The remaining notes are on the crystal's structure and ground state.", "The crystal lies 15 meV per atom above another structure of this formula, one from OQMD in space group Cmcm."]}, "run_times": {"this_property": ["The learned potential PET-OMat, first guess at the structure, which DFT may not use (2 atoms): 11 s on 4 vCPUs (AMD EPYC).", "The learned potential PET-OMat, screening and relaxations of candidate slabs, 3 runs (at most 112 atoms): from 20 s (1 face) to 50 s (7 faces) on 16 vCPUs (AMD EPYC), summing to 95 s.", "r²SCAN relaxation in a fixed cell, 6 runs (cell with vacuum): from 13 s (10 atoms, 121 k-points, 4 steps) to 50 s (32 atoms, 40 k-points, 5 steps) on 16 vCPUs (AMD EPYC), summing to 2.7 min.", "r²SCAN single point, 4 runs (cell with vacuum): from 21 s (14 atoms, 204 k-points) to 49 s (32 atoms, 84 k-points) on 16 vCPUs (AMD EPYC), summing to 2.2 min.", "r²SCAN single point, 7 runs: from 11 s (2 atoms, 5,780 k-points) to 52 s (4 atoms, 2,940 k-points) on 4 vCPUs (AMD EPYC), summing to 3.4 min.", "Together these used 2.0 vCPU-hours.", "These runs were for 6 cuts of its faces together."]}}